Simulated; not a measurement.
{"title": "Na dissolved in Au", "series": ["Guests in Au, on the host's site", "Na in elemental metals, on the host's site"], "method": "Plane-wave PAW DFT in our DFT code, in a neutral periodic cell of the ideal crystal, of fixed size, at 0 K, with no zero-point energy or spin–orbit coupling. The learned potential PET-MAD-S 1.6 proposed starting structures, and gives none of the values. r²SCAN relaxed them with quicker settings: a 2×2×2 k-mesh, a smearing of 0.2 eV, coarser grids, larger cores for a host's late metals, and plane waves that fade out around 390 eV. r²SCAN's energies are single points at those structures, on a 6×6×6 mesh (interpolated from a coarser one) with that cutoff at 450 eV and a search for lower electronic and magnetic states, and are extrapolated from a smearing of 0.1 eV to none. PBEsol, RPBE and optB86b-vdW gave single points on the coarse mesh, with spin only where r²SCAN has moments and with those structures stretched to each one's own lattice, and take r²SCAN's correction for the mesh.", "definitions": "A solution energy is that of putting one guest atom in the crystal, and is positive where that costs energy. The guest comes from body-centred cubic Na. A removed host atom joins the host. A relaxation volume is by how much the defect would swell a free crystal, from the cell's pressure. The strain energy is roughly what that swelling would take off the solution energy, and hasn't been taken off. A route's highest saddle includes the making of any vacancy, and so is its activation energy in equilibrium, along its easiest direction. Routes and sites that aren't listed aren't compared, and may be lower.", "known_errors": "These solution energies haven't been checked against measurements. In metals, solutes' activation energies by vacancies were on average 6% off the measured ones, and their differences 74%. That misses our mark for the differences. In tests, a final mesh 1.6 times as dense moved 9 solution energies by 0.03 eV on average (0.9% of their size, and 0.06 eV at most). Cells of twice the size moved 15 solution energies by 0.05 eV on average (1.4% of their size, and 0.19 eV at most). VASP in our DFT code's place moved 9 solution energies by 0.01 eV on average (0.3% of their size, and 0.03 eV at most).", "host": {"name": "Au", "structure": "face-centred cubic", "space_group": "Fm-3m (225)", "r²SCAN lattice constants, Å": [4.125, 4.125, 4.125], "r²SCAN bulk modulus, GPa": 154, "supercell": "108 sites, at least 12.37 Å from their images"}, "sites": {"on the Au site": {"solution energy, eV": {"r²SCAN": -0.84, "PBEsol": -0.58, "RPBE": -0.72, "optB86b-vdW": -0.73}, "agreement": "r²SCAN, PBEsol, RPBE and optB86b-vdW put it from -0.84 to -0.58 eV, a spread of 31% of r²SCAN's value.", "in r²SCAN": {"guest's nearest atoms' distances, Å": {"Au": [2.92, 2.92, 2.92, 2.92, 2.92, 2.92, 2.92, 2.92, 2.92, 2.92, 2.92, 2.92]}, "guest's Bader charge, e": 0.8, "guest's Bader volume, Å³": 7.2, "guest's moment, μB": 0.0, "relaxation volume, Å³": 0.9, "those distances in the perfect crystal, Å": {"Au": [2.92, 2.92, 2.92, 2.92, 2.92, 2.92, 2.92, 2.92, 2.92, 2.92, 2.92, 2.92]}, "guest's distance from the site, Å": 0.0, "largest move of a host atom, Å": 0.02, "strain energy of the fixed cell, eV": 0.0, "atoms around the guest (x y z from it, Å)": "Au -2.06 2.06 0.00; Au 2.06 0.00 2.06; Au -2.06 -2.06 0.00; Au -2.06 0.00 -2.07; Au -2.06 0.00 2.07; Au 0.00 -2.06 2.06; Au 2.06 0.00 -2.07; Au 2.06 2.07 0.00; Au 2.06 -2.07 0.00; Au 0.00 -2.07 -2.07; Au 0.00 2.07 -2.07; Au 0.00 2.07 2.07"}}}, "compared": {"each route's highest saddle over the guest on its lowest site, eV": {"by vacancies": {"r²SCAN": 0.88, "PBEsol": 1.27, "RPBE": 0.7, "optB86b-vdW": 1.12}}}, "run_times": ["r²SCAN relaxation of the perfect supercell, in our DFT code (108 atoms): 112 s on 16 vCPUs (AMD EPYC).", "r²SCAN single points at the full cutoff, on the fine mesh with a search for lower electronic states, and on the coarse mesh, in our DFT code, 2 runs (108 atoms): 39 to 40 s each on one H100.", "single points in PBEsol, RPBE, optB86b-vdW, in our DFT code, 2 runs (108 atoms): 14 to 16 s each on one H100.", "relaxations of a reference crystal or molecule in each functional, in our DFT code, 4 runs (1 to 2 atoms): 10 to 15 s each on 8 vCPUs (AMD EPYC, Intel Xeon).", "a search for single sites' forms with the learned potential PET-MAD-S 1.6, which only proposes structures (108 atoms): 60 s on 4 vCPUs (AMD EPYC).", "r²SCAN relaxations of one site, in our DFT code (108 atoms): 148 s on 8 vCPUs (Intel Xeon 6975P-C)."]}